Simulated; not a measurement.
{"material": "amorphous H₃₇Si₃₇N₂₆ at 2.243 g/cm³", "family": "covalent amorphous films", "design": {"base": "Si", "second": "H", "second_percent": 37, "third": "N", "third_percent": 26, "fourth": null, "fourth_percent": 0, "packing": 93}, "nominal_atomic_percent": {"H": 37.0, "N": 26.0, "Si": 37.0}, "method": "One cell of this glass, which learned potentials quenched from the melt and DFT then relaxed. One cell's values scatter about the glass's. Springs hindered gas molecules from forming while it was hot, and where there is Si they also hinder any O from bonding to C or H. The density is an input. So fast a quench leaves far more dangling bonds than a real film has, and the composition may really crystallise or unmix. VASP then calculated the cells in r²SCAN+rVV10 at one k-point, without spin. A cell counts as relaxed if no force is over 0.15 eV/Å. A learned potential proposes how the ions follow a strain or a field, and directions in which it slides are pinned. That can leave one cell's modulus a fifth too high. The moduli are Voigt's averages, an upper bound. Neighbours are counted within 0.4 Å of the sum of their covalent radii but not across four-membered rings, and their means are over the atoms other than hydrogen. The mean bond length averages each kind of bond's median, and leaves out bonds to hydrogen. The formation energy is from the elements' crystals and molecules, whose runs had their own cutoff and k-meshes, with no correction. The electrons' responses are plain r²SCAN's. The spectrum is of independent electrons on a finer mesh, with the empty bands raised by HSE06's shift. The index is at 633 nm, from ε∞ in a finite field, with that spectrum's dispersion. A defect's absorption can pull a cell's index below √ε∞.", "check_against_measurements": {"summary": "Against measurements on deposited films, at their measured densities, this method's mean error, and its root-mean-square error in a change, were: Young's modulus 15% high and 31% (9 cases, and 4 with no value); index 31% high and 76% (10 cases, and 7 with no value); dielectric constant κ 4% low and 23% (13 cases, and 1 with no value). Over amorphous materials of all sorts, they were 1% high and 2% for 50 bond lengths, and 1% high and 13% for 53 coordination numbers. The index did no better than predicting no change. No formation energy or thermal conductivity was compared.", "properties": {"Young's modulus": {"bar": "missed, with an error in a change of 31%, against a bar of 22% and 143% for predicting no change", "least_change_taken_as_resolved": "37%"}, "dielectric constant κ": {"bar": "missed, with an error in a change of 23%, against a bar of 15% and 40% for predicting no change", "least_change_taken_as_resolved": "27%"}, "mean bond length": {"bar": "missed, with an error in a change of 2.7% among films, against a bar of 2% and 22% for predicting no change", "least_change_taken_as_resolved": "4%"}, "mean coordination number": {"bar": "missed, with an error in a change of 13% (15% among films), against a bar of 10% and 69% for predicting no change", "least_change_taken_as_resolved": "17%"}}, "failed": {"refractive index": "an error in a change of 76%, against a bar of 3.5% and 18% for predicting no change"}}, "atoms_in_the_cell": {"H": 51, "N": 35, "Si": 51}, "density_g_per_cm3": 2.243, "youngs_modulus_gpa": 96.207, "mean_coordination": 3.581, "mean_bond_length_angstrom": 1.836, "formation_energy_ev_per_atom": -0.47, "pressure_gpa": 5.703, "static_dielectric_constant": 6.841, "refractive_index": 2.19, "bulk_modulus_gpa": 70.939, "shear_modulus_gpa": 37.759, "electronic_dielectric_constant": 4.448, "hse06_gap_between_levels_at_gamma_ev": 2.458, "failures": [], "structure_from_the_learned_potential": {"cubic_cell_side_angstrom": 11.348, "positions_angstrom": {"H": [[3.561, 9.369, 2.452], [11.084, 2.243, 9.307], [6.703, 6.681, 4.173], [8.996, 5.784, 1.741], [2.277, 7.266, 2.611], [4.034, 1.495, 0.977], [3.8, 7.727, 8.4], [4.203, 10.686, 0.558], [5.226, 11.196, 9.778], [5.566, 9.845, 3.551], [5.291, 3.866, 11.047], [2.071, 7.592, 9.907], [9.751, 1.719, 0.534], [2.085, 11.218, 6.269], [7.347, 11.21, 8.602], [5.163, 0.815, 3.635], [11.054, 5.58, 1.315], [10.618, 3.568, 6.524], [0.177, 4.94, 4.617], [1.463, 2.011, 7.649], [0.551, 6.138, 8.759], [5.89, 1.666, 6.027], [0.507, 1.604, 0.092], [6.955, 6.898, 1.717], [1.176, 4.651, 6.467], [11.319, 3.55, 0.681], [4.312, 2.747, 4.502], [7.388, 10.457, 4.6], [2.14, 6.417, 7.1], [7.39, 9.336, 1.436], [4.123, 10.234, 5.383], [1.616, 4.756, 2.446], [6.384, 9.113, 8.272], [3.093, 8.003, 0.436], [1.762, 2.681, 9.834], [4.468, 8.093, 6.292], [6.35, 3.297, 7.995], [8.864, 7.5, 2.315], [5.551, 0.84, 8.139], [7.31, 8.52, 3.341], [2.061, 2.879, 5.227], [8.829, 10.992, 5.719], [10.843, 4.398, 9.742], [1.078, 1.066, 4.802], [2.605, 0.841, 10.554], [1.237, 9.391, 3.072], [5.897, 0.215, 1.991], [0.661, 2.879, 3.368], [11.189, 10.751, 5.126], [9.417, 0.151, 9.655], [3.847, 9.849, 7.381]], "N": [[2.058, 7.95, 5.108], [4.18, 6.061, 10.408], [9.685, 10.37, 0.688], [11.062, 8.154, 1.113], [0.764, 11.157, 8.916], [1.447, 8.734, 7.731], [8.21, 2.631, 6.683], [9.635, 9.655, 3.303], [10.978, 6.993, 6.243], [8.396, 0.704, 2.517], [5.322, 8.691, 10.614], [10.294, 9.603, 7.235], [7.329, 0.049, 11.263], [6.089, 4.251, 10.539], [6.619, 6.678, 9.19], [8.857, 4.031, 11.314], [9.92, 1.787, 4.635], [7.211, 2.708, 4.023], [10.49, 1.042, 7.109], [8.484, 4.705, 8.646], [7.13, 5.981, 6.531], [11.202, 0.571, 2.484], [11.174, 7.255, 3.559], [1.074, 10.531, 0.325], [8.066, 8.862, 10.261], [9.045, 5.612, 4.395], [4.926, 4.88, 7.921], [8.54, 8.15, 5.463], [8.978, 7.436, 8.12], [9.624, 6.527, 10.616], [9.476, 3.37, 2.561], [3.016, 9.831, 9.773], [6.833, 2.568, 1.175], [10.826, 8.935, 9.854], [7.803, 2.218, 9.666]], "Si": [[0.972, 0.704, 1.169], [4.506, 10.188, 10.557], [9.499, 4.926, 10.032], [2.885, 4.92, 10.723], [9.709, 8.087, 6.725], [2.898, 1.878, 1.846], [2.741, 4.223, 1.632], [7.996, 0.538, 9.736], [3.779, 7.677, 5.052], [1.379, 7.997, 3.533], [3.251, 2.811, 9.905], [3.857, 1.448, 3.921], [10.139, 8.153, 2.566], [7.771, 3.178, 8.26], [8.728, 2.098, 3.455], [9.839, 2.352, 6.244], [4.683, 4.892, 2.721], [4.68, 8.73, 3.192], [1.272, 7.476, 6.565], [6.647, 3.68, 2.592], [1.866, 10.971, 10.216], [0.318, 1.34, 8.303], [9.404, 7.95, 9.703], [3.761, 3.555, 7.809], [11.058, 9.531, 0.118], [0.162, 9.624, 8.428], [5.494, 6.935, 1.947], [7.826, 6.61, 5.103], [8.082, 9.89, 0.262], [7.37, 3.253, 11.019], [9.737, 11.022, 2.273], [5.724, 4.965, 6.381], [10.687, 6.129, 4.733], [3.062, 8.989, 8.287], [3.441, 0.134, 5.766], [0.115, 1.601, 3.847], [7.822, 6.19, 8.073], [2.441, 4.09, 5.981], [10.206, 10.961, 6.2], [4.046, 5.396, 4.87], [11.043, 6.637, 0.297], [6.578, 8.36, 9.527], [5.462, 5.462, 9.486], [1.266, 6.377, 10.038], [4.4, 7.438, 0.043], [9.937, 3.122, 0.926], [8.633, 4.887, 2.819], [4.729, 1.524, 7.133], [7.052, 0.874, 1.403], [8.192, 9.3, 4.203], [6.85, 2.979, 5.665]]}}, "structure_relaxed_by_dft": {"cubic_cell_side_angstrom": 11.348, "positions_angstrom": {"H": [[3.556, 9.396, 2.443], [11.056, 2.219, 9.353], [6.651, 6.68, 4.158], [9.021, 5.789, 1.721], [2.291, 7.256, 2.601], [4.053, 1.521, 0.984], [3.757, 7.697, 8.401], [4.297, 10.805, 0.472], [5.341, 11.098, 9.623], [5.572, 9.879, 3.548], [5.269, 3.823, 10.984], [2.014, 7.623, 9.954], [9.764, 1.695, 0.551], [2.103, 11.272, 6.263], [7.391, 11.199, 8.604], [5.242, 0.85, 3.652], [11.055, 5.546, 1.313], [10.61, 3.581, 6.579], [0.155, 4.914, 4.627], [1.46, 2.033, 7.694], [0.579, 6.105, 8.756], [5.91, 1.572, 5.965], [0.528, 1.594, 0.139], [6.961, 6.926, 1.687], [1.155, 4.679, 6.43], [11.337, 3.535, 0.666], [4.351, 2.8, 4.478], [7.377, 10.493, 4.636], [2.123, 6.418, 7.103], [7.357, 9.32, 1.458], [4.172, 10.268, 5.413], [1.627, 4.757, 2.467], [6.397, 9.118, 8.257], [3.069, 7.992, 0.443], [1.803, 2.727, 9.895], [4.451, 8.105, 6.288], [6.311, 3.271, 7.974], [8.802, 7.496, 2.379], [5.626, 0.854, 8.108], [7.273, 8.535, 3.358], [2.091, 2.882, 5.216], [8.855, 11.005, 5.685], [10.847, 4.368, 9.697], [1.087, 1.099, 4.84], [2.548, 0.84, 10.633], [1.225, 9.388, 3.035], [5.882, 0.212, 2.004], [0.679, 2.883, 3.326], [11.228, 10.757, 5.135], [9.454, 0.204, 9.707], [3.854, 9.825, 7.362]], "N": [[2.044, 7.942, 5.093], [4.172, 6.08, 10.394], [9.668, 10.36, 0.711], [10.992, 8.122, 1.102], [0.763, 11.155, 8.934], [1.439, 8.746, 7.727], [8.196, 2.587, 6.689], [9.609, 9.649, 3.323], [10.963, 7.009, 6.226], [8.397, 0.712, 2.53], [5.308, 8.685, 10.596], [10.283, 9.609, 7.234], [7.332, 0.042, 11.273], [6.092, 4.278, 10.572], [6.619, 6.675, 9.174], [8.866, 4.006, 11.3], [9.942, 1.819, 4.638], [7.224, 2.742, 4.028], [10.498, 1.041, 7.114], [8.459, 4.686, 8.639], [7.132, 5.962, 6.514], [11.207, 0.555, 2.506], [11.168, 7.25, 3.551], [1.059, 10.492, 0.343], [8.059, 8.841, 10.275], [9.029, 5.638, 4.365], [4.93, 4.88, 7.927], [8.509, 8.156, 5.471], [8.976, 7.423, 8.117], [9.629, 6.496, 10.598], [9.47, 3.377, 2.545], [3.045, 9.873, 9.748], [6.836, 2.571, 1.196], [10.807, 8.932, 9.853], [7.754, 2.212, 9.675]], "Si": [[0.991, 0.67, 1.195], [4.56, 10.22, 10.494], [9.5, 4.895, 10.01], [2.895, 4.902, 10.699], [9.691, 8.091, 6.725], [2.912, 1.864, 1.873], [2.727, 4.21, 1.618], [8.015, 0.539, 9.753], [3.775, 7.68, 5.04], [1.372, 7.995, 3.511], [3.315, 2.769, 9.926], [3.923, 1.477, 3.927], [10.098, 8.137, 2.58], [7.738, 3.159, 8.258], [8.74, 2.112, 3.46], [9.84, 2.359, 6.258], [4.667, 4.914, 2.708], [4.682, 8.761, 3.189], [1.261, 7.485, 6.557], [6.64, 3.687, 2.596], [1.862, 10.958, 10.243], [0.312, 1.342, 8.327], [9.397, 7.931, 9.706], [3.723, 3.588, 7.828], [11.031, 9.515, 0.126], [0.15, 9.628, 8.434], [5.501, 6.962, 1.952], [7.796, 6.618, 5.083], [8.062, 9.87, 0.283], [7.358, 3.257, 11.03], [9.735, 11.018, 2.296], [5.727, 4.937, 6.384], [10.68, 6.124, 4.724], [3.062, 8.99, 8.284], [3.471, 0.172, 5.766], [0.142, 1.614, 3.851], [7.817, 6.177, 8.061], [2.431, 4.099, 5.985], [10.225, 10.965, 6.195], [4.046, 5.394, 4.875], [11.043, 6.605, 0.292], [6.573, 8.354, 9.514], [5.46, 5.466, 9.491], [1.28, 6.356, 10.04], [4.39, 7.444, 0.049], [9.95, 3.108, 0.92], [8.64, 4.894, 2.798], [4.76, 1.556, 7.141], [7.044, 0.869, 1.416], [8.159, 9.318, 4.222], [6.819, 2.932, 5.681]]}}, "run_times": ["melt and quenches on learned NEPs in LAMMPS, and an anneal on PET-MAD-S 1.6, 6 runs (133 to 137 atoms): 6,044 to 6,354 s each on 4 vCPUs (AMD EPYC).", "r²SCAN+rVV10 relaxation in VASP, 6 runs (133 to 137 atoms): 239 to 2,173 s each on 16 vCPUs (AMD EPYC, Intel Xeon).", "r²SCAN response to a field in VASP, 4 runs (133 to 137 atoms): 723 to 948 s each on 16 vCPUs (AMD EPYC, Intel Xeon).", "r²SCAN+rVV10 force constants in VASP, 4 runs (133 to 137 atoms): 662 to 788 s each on 16 vCPUs (AMD EPYC, Intel Xeon).", "r²SCAN+rVV10 elastic constants in VASP, 6 runs (133 to 137 atoms): 945 to 2,905 s each on 16 vCPUs (AMD EPYC).", "HSE06 levels in VASP, 4 runs (133 to 137 atoms): 116 to 157 s each on 16 vCPUs (AMD EPYC, Intel Xeon).", "r²SCAN optical spectrum in VASP, 4 runs (133 to 137 atoms): 353 to 537 s each on 16 vCPUs (AMD EPYC, Intel Xeon)."]}